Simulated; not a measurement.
{"formula": "SrMnO3", "space_group": "Pm-3m", "property": "surface energy and band edges", "of": {"face": "(1 1 0)", "termination": "half a plane of O, with SrMnO at 1.34 Å beneath it as cut"}, "method": {"name": "r²SCAN+U (U = 1.7 eV on Mn) on a slab, with HSE06 for the band edges that are marked so", "program": "dft", "known_error": "Magnets with a gap are untested, and on ten faces of other crystals ionisation energies were on average 0.8 eV too low in r²SCAN and 0.4 eV off in HSE06, and up to 1.7 and 1.1 too low. No slab in those tests had a U."}, "notes": ["The slab was started in the crystal's magnetic order, and no other was tried at the face.", "The moments are sizes, for each element's outermost atoms, however deep those lie. Each is within a sphere whose radius is about 0.4 of its atom's shortest bond, so a change in that bond at the face changes the value by that alone.", "The cut leaves half of one plane on each side, and a face that ends in a whole plane can have very different values.", "The cut breaks 29.4 Sr–O (2.69 Å) and 9.8 Mn–O (1.90 Å) bonds per nm², for the two new faces together.", "With a U, the d or f electrons at a face may have several states, and no other was sought.", "The slab is bare and stoichiometric. A learned potential (PET-OMat) chose its cut and starting positions, from which r²SCAN+U relaxed it, with its middle held. A reconstruction may have been missed.", "The remaining notes are on the crystal's structure and ground state.", "In our tests on oxides, the gap in r²SCAN with a U missed measured ones by 0.5 eV on average, and was about as often too wide as too narrow.", "r²SCAN+U can choose the wrong magnetic order, or give one to a crystal that really has none."], "structure": {"cell": {"a": 3.798}, "sites": [["Sr", "1a", 0, 0, 0], ["Mn", "1b", 0.5, 0.5, 0.5], ["O", "3c", 0, 0.5, 0.5]], "relaxed_in": "r²SCAN+U (U = 1.7 eV on Mn)", "starting_structure": "a calculated one from the Materials Project", "slab": {"atoms": 60, "thickness_A": 16.1, "surface_cell": {"a": 5.37, "b": 7.6, "gamma": 90.0}}}, "values": {"surface_energy_J_per_m2": 1.37, "ionisation_energy_eV": 6.52, "electron_affinity_eV": 5.69, "ionisation_energy_hse06_eV": 7.28, "electron_affinity_hse06_eV": 5.37, "gap_at_face_eV": 0.83, "tensile_surface_stress_averaged_over_directions_N_per_m": -0.1, "outer_atoms_move_out_from_slab_middle_A": {"O": -0.24}, "moment_within_spheres_of_topmost_atoms_μB": {"Mn": 2.34}, "their_moment_within_spheres_in_the_crystal_μB": {"Mn": 2.51}}, "ground_state": {"method": "r²SCAN+U", "program": "dft", "energy_above_hull_meV_per_atom": 40, "magnetic_order": "antiferromagnetic"}, "notes_on_the_results": {"notes": ["The remaining notes are on the crystal's structure and ground state.", "The crystal lies 40 meV per atom above another structure of this formula, one from the Materials Project in space group C222_1."]}, "run_times": {"this_property": ["The learned potential PET-OMat, first guess at the structure, which DFT may not use (10 atoms): 8 s on 4 vCPUs (Intel Xeon).", "The learned potential PET-OMat, screening and relaxations of candidate slabs, 3 runs (at most 96 atoms): from 29 s (1 face) to 3.1 min (7 faces) on 16 vCPUs (AMD EPYC), summing to 4.4 min.", "r²SCAN+U single point, 12 runs (spin-polarised): from 16 s (30 atoms, 36 k-points, cell with vacuum) to 5.5 min (110 atoms, 18 k-points, cell with vacuum) on 16 vCPUs, summing to 20 min.", "r²SCAN+U single point, 3 runs (spin-polarised): from 31 s (10 atoms, 324 k-points) to 58 s (30 atoms, 16 k-points, cell with vacuum) on 4 vCPUs (Intel Xeon), summing to 2.2 min.", "r²SCAN+U relaxation in a fixed cell, 7 runs (spin-polarised, cell with vacuum): from 30 s (30 atoms, 25 k-points, 6 steps) to 9.3 min (110 atoms, 10 k-points, 10 steps) on 16 vCPUs, summing to 18 min.", "HSE06 single point (10 atoms, 4×4×4 k-mesh, spin-polarised): 10 s on 16 vCPUs (AMD EPYC).", "r²SCAN+U single point with band energies, 2 runs (10 atoms, bands at 1 k-point, spin-polarised): 11 s (4×4×4 k-mesh) and 14 s (6×6×6 k-mesh) on 4 vCPUs (Intel Xeon).", "r²SCAN+U single point with band energies, 2 runs (bands at 22 k-points, spin-polarised, cell with vacuum): 3.2 min (60 atoms, 24 k-points) and 7.6 min (110 atoms, 18 k-points) on 16 vCPUs (Intel Xeon).", "HSE06 single point, 3 runs (spin-polarised, cell with vacuum): from 4.5 min (30 atoms, 16 k-points) to 13 min (70 atoms, 6 k-points) on 16 vCPUs (Intel Xeon), summing to 22 min.", "Together these used 20 vCPU-hours.", "These runs were for 3 cuts of its faces together."]}}